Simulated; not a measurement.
{"title": "On fluorinated wurtzite ZnO(10-10), with 11.9 F per nm², Si(CH₃)₃(OCH₃) hands one OCH₃ to one Zn atom, and leaves with one of the surface's halogen atoms", "sort": "barrier of a ligand exchange", "process": "A model of a step in thermal atomic layer etching. Materials and reagents are varied systematically, so this pair needn't be a known or workable etch.", "equation": "F* + Si(CH₃)₃(OCH₃) → OCH₃* + SiF(CH₃)₃", "notation": "A star marks what is bound to the surface. Each gas is the one written molecule, though some would condense or form dimers, as those of Al and Ga do strongly.", "surface": "fluorinated wurtzite ZnO(10-10), with 11.9 F per nm². The reacting atom is one of the top Zn atoms, chosen for its bonds to F. It starts with 4 F and 1 O as neighbours, of which no F is terminal. Only paths that hand the ligand to that atom were searched.", "series": [{"series": "On fluorides and fluorinated surfaces, Si(CH₃)₃(OCH₃) hands one OCH₃ to a metal atom, and leaves with one of the surface's halogen atoms", "what_changes": "the surface", "here": "fluorinated wurtzite ZnO(10-10), with 11.9 F per nm²"}, {"series": "On fluorinated wurtzite ZnO(10-10), with 11.9 F per nm², a reagent hands one OCH₃ to one Zn atom, and leaves with one of the surface's halogen atoms", "what_changes": "the reagent", "here": "Si(CH₃)₃(OCH₃)"}, {"series": "On fluorinated wurtzite ZnO(10-10), with 11.9 F per nm², Si(CH₃)₃L hands one L to one Zn atom, and leaves with one of the surface's halogen atoms", "what_changes": "the ligand L", "here": "OCH₃"}], "method": {"slab": "The slab was cut from the bulk crystal, with 4 bilayers, of which the lowest 2 are held. Some of the top layer's O were each exchanged for two F, at places that were sought with the learned potential PET-MAD and ranked in r²SCAN+rVV10. That layer is an oxyfluoride, with about a quarter of the F below the surface. Its back has the same ending, which is held too. For this record DFT relaxed all but the 72 held atoms of the slab's 144 (Zn₆₄O₄₈F₃₂), in a periodic cell of 12.23 by 12.23 Å at 116° (1.34 nm²) that is 30 Å high.", "dft": "Plane-wave PAW DFT, with a cutoff of 570 eV (around which the plane waves fade out), the Γ point alone, Gaussian smearing of 0.02 eV and a dipole correction. Each gas is one molecule in a box, at the same cutoff. Structures were converged on r²SCAN+rVV10's own forces, to 0.03 eV/Å unless a doubt says otherwise, by our optimiser, in which a learned potential only chooses the next point. Each energy is then a single point with a search for lower electronic states, magnetic ones included. The values in HSE06-D3(BJ), rev-vdW-DF2, RPBE and ωB97M-V are such single points on r²SCAN+rVV10's structures, and not those methods' own minima or saddles. RPBE has no dispersion term, so can put a state that dispersion binds, as it does a large adsorbed molecule, far too high.", "search": "Paths were searched with the potential PET-MAD (PET-MAD-S 1.6, learned from r²SCAN without spin), with D3(BJ) added. From 16 choices of reacting atoms it relaxed 272 poses with the bonds half made, tried to climb from 44 of them to saddles, and drove the bonds from 20 other starts, and found 26 paths, repeats included. The choices were of these sorts: Si goes to a bridging F of the same Zn atom; Si goes to a bridging F that isn't bonded to that Zn atom. 7 of the lowest paths were then tried in DFT. The record gives one that runs downhill from the gas if there is one, and otherwise the lowest, preferring those without side reactions. Each saddle has a negative curvature in DFT, and was followed down on both sides. A lower path, or another reaction altogether, may exist. Any barrier between the gas and the path's start wasn't searched for in DFT. Where a path's products lie above its saddle, it was ranked mostly by their energy in the potential. The potential also searched for deeper bound states, from about 30 starts in which the ligand had already passed. By the potential, none was deep enough for its rise to the products to exceed the path's largest.", "zero_point_terms": "They are harmonic, from the vibrations of 15 atoms at and around the reacting bonds, with all the others held. None is given for a value whose free molecule isn't wholly among those atoms.", "warnings": "The optimiser's points go through the program's interface for dynamics, which can warn of a trajectory's energy whenever the search jumps to an unrelated structure. A real change of electronic state at a given structure shows against its single point, and is then listed as a doubt."}, "known_errors": ["This sort missed our check against the temperatures at which chlorosilanes begin to exchange Cl for F on fluoride powders, which tests only an order. Over 14 cases, the path's highest point over the free reagent in r²SCAN+rVV10 put 16 of 22 like pairs (73%) in the measured order, where the mark was 75% and chance gives 50%. No other reagent or sort of surface was tested. Si(CH₃)₄, which doesn't react, lay above SiCl₄ on 5 of the 5 fluorides that have both values, where the mark was 5 of 6. No single step's measured barrier was found.", "A search with twice the effort and another seed led DFT to a highest saddle or a product over 0.1 eV lower in 8 of 28 repeated cases (by up to 1.19 eV), and to another sort of outcome in 3. On bare oxides alone, it found a lower one in 4 of 7. A finer k-mesh changed 14 cases' energies by 0.003 eV on average (0.4% of their mean size), and by at most 0.01.", "Molecules and crystals passed our check of the changes between like cases, against measured or tabulated enthalpies, which include the vibrations that these energies lack. r²SCAN+rVV10's mean errors, with their shares of the enthalpies' mean size, were 0.17 eV (5%) for 19 sublimations of halides, 0.10 eV (9%) for 13 gaseous dimers and adducts, 0.31 eV (33%) for 9 gas reactions that each exchange two to four F for Cl (half of it from InF₃ alone) and 0.33 eV (35%) for 4 reactions that form gaseous acetylacetonates. In the first two groups its values mostly lie above the enthalpies. On r²SCAN+rVV10's structures the four shares were 4, 8, 50 and 52% in HSE06-D3(BJ); 11, 10, 39 and 46% in rev-vdW-DF2; 43, 42, 41 and 53% in RPBE; 4, 5, 35 and 24% in ωB97M-V.", "Energies are electronic ones, extrapolated to no smearing, with no zero-point, thermal or entropy terms and no spin–orbit coupling. They hold for this slab and coverage, and the slab's size wasn't varied for this case."], "doubts": ["Some of these results are doubtful; see the notes after them."], "reacting_bonds": {"site_and_mechanism": "Si goes to a bridging F of the same Zn atom", "bonds_to_form": ["O158–Zn131", "Si145–F144"], "bonds_to_break": ["Si145–O158"], "bonds_free_to_break_or_stay": ["F144–Zn131", "F144–Zn133"]}, "outcome": "One saddle was found on the path.", "values": [{"quantity": "barrier", "definition": "The energy of the saddle less that of the path's start.", "eV": {"r²SCAN+rVV10": 0.76, "HSE06-D3(BJ)": 0.66, "rev-vdW-DF2": 0.62, "RPBE": 0.47, "ωB97M-V": 0.76}, "agreement": "The slab's 4 methods with dispersion span 0.14 eV, or 18% of r²SCAN+rVV10's value.", "zero_point_term_to_add_eV": {"r²SCAN+rVV10": -0.01}}, {"quantity": "saddle's energy from the gas", "definition": "The energy of the saddle less that of the reactants apart. It's negative where the saddle lies below the gas's level.", "eV": {"r²SCAN+rVV10": -0.29, "HSE06-D3(BJ)": -0.13, "rev-vdW-DF2": -0.05, "RPBE": 1.32, "ωB97M-V": -0.27}, "agreement": "The slab's 4 methods with dispersion agree on the sign, and span 0.24 eV, or 83% of r²SCAN+rVV10's value. RPBE, without dispersion, has the opposite sign to r²SCAN+rVV10."}, {"quantity": "reverse barrier", "definition": "The energy of the saddle less that of the path's end.", "eV": {"r²SCAN+rVV10": 0.86, "HSE06-D3(BJ)": 0.94, "rev-vdW-DF2": 0.86, "RPBE": 1.08, "ωB97M-V": 0.85}, "agreement": "The slab's 4 methods with dispersion span 0.09 eV, or 10% of r²SCAN+rVV10's value.", "zero_point_term_to_add_eV": {"r²SCAN+rVV10": -0.02}}, {"quantity": "largest rise", "definition": "Each method's own largest rise from one state to a later one, between the reactants and the products, among the states that it calculated. In r²SCAN+rVV10 it's from the path's start to the saddle.", "eV": {"r²SCAN+rVV10": 0.76, "HSE06-D3(BJ)": 0.66, "rev-vdW-DF2": 0.62, "RPBE": 1.32, "ωB97M-V": 0.76}, "agreement": "The slab's 4 methods with dispersion span 0.14 eV, or 18% of r²SCAN+rVV10's value.", "zero_point_term_to_add_eV": {"r²SCAN+rVV10": -0.01}}, {"quantity": "adsorption energy", "definition": "The energy of the path's start less that of the reactants apart. It's negative where the gas binds, before it reacts. Only places near the reacting sites were searched.", "eV": {"r²SCAN+rVV10": -1.04, "HSE06-D3(BJ)": -0.78, "rev-vdW-DF2": -0.67, "RPBE": 0.85, "ωB97M-V": -1.03}, "agreement": "The slab's 4 methods with dispersion agree on the sign, and span 0.37 eV, or 36% of r²SCAN+rVV10's value. RPBE, without dispersion, has the opposite sign to r²SCAN+rVV10."}, {"quantity": "reaction energy", "definition": "The energy of the products apart less that of the reactants apart. It's negative where the step releases energy. The surface after was relaxed from this path's end, and may not be in its lowest form.", "eV": {"r²SCAN+rVV10": -0.46, "HSE06-D3(BJ)": -0.47, "rev-vdW-DF2": -0.47, "RPBE": -0.39, "ωB97M-V": -0.44}, "agreement": "The slab's 4 methods with dispersion agree on the sign, and span 0.03 eV, or 7% of r²SCAN+rVV10's value. RPBE, without dispersion, has the same sign as r²SCAN+rVV10."}, {"quantity": "reaction energy before anything leaves", "definition": "The energy of the path's end less that of the reactants apart.", "eV": {"r²SCAN+rVV10": -1.15, "HSE06-D3(BJ)": -1.07, "rev-vdW-DF2": -0.91, "RPBE": 0.24, "ωB97M-V": -1.12}, "agreement": "The slab's 4 methods with dispersion agree on the sign, and span 0.24 eV, or 21% of r²SCAN+rVV10's value. RPBE, without dispersion, has the opposite sign to r²SCAN+rVV10."}, {"quantity": "desorption energy of what leaves", "definition": "The energy of the products apart less that of the path's end. It includes the surface's relaxation afterwards, and no barrier to it was searched for.", "eV": {"r²SCAN+rVV10": 0.69, "HSE06-D3(BJ)": 0.6, "rev-vdW-DF2": 0.44, "RPBE": -0.63, "ωB97M-V": 0.68}, "agreement": "The slab's 4 methods with dispersion agree on the sign, and span 0.25 eV, or 36% of r²SCAN+rVV10's value. RPBE, without dispersion, has the opposite sign to r²SCAN+rVV10."}, {"quantity": "reaction energy once the surface has settled", "definition": "The same equation's energy, with the surface after in the lowest form that a separate search found for the ligand on that atom. It was relaxed by DFT, at a cutoff of 570 eV throughout, and no path to it was calculated. This record's doubts don't cover that form.", "eV": {"r²SCAN+rVV10": -0.58, "rev-vdW-DF2": -0.59, "RPBE": -0.42, "HSE06-D3(BJ)": -0.57, "ωB97M-V": -0.58}, "agreement": "The slab's 4 methods with dispersion agree on the sign, and span 0.02 eV, or 3% of r²SCAN+rVV10's value. RPBE, without dispersion, has the same sign as r²SCAN+rVV10."}], "notes": ["No rate is given, since the barrier or the vibrations that were calculated don't support one."], "states": {"about": "All of these are r²SCAN+rVV10's, unless a key names another method. An atom's number is its place in the cell, and a bonded neighbour is any atom within about 1.3 times the sum of the covalent radii, which at a saddle can be a mere contact. Energies count from the surface before the step, with any arriving gas far away. An imaginary wavenumber is from DFT's curvature along a direction that the optimiser's model gave, so its size is a lower limit. A slab's gap and edges are those of the whole thin slab at its k-points, surface states and underside included, so they aren't the material's own. Where a molecule has no bound empty level, its LUMO is a state of its box. The dipole is the whole cell's, and is positive where its positive end is on top.", "in_order": [{"state": "the surface before the step", "is": "a minimum", "lengths_Å": {"F144–Zn131": 1.94, "F144–Zn133": 1.94}, "bonded_neighbours_Å": {"Zn131": "F139 1.92, F144 1.94, F122 2.08, F107 2.23, O117 2.01", "Zn133": "O125 1.90, O117 2.09, F144 1.94, F138 1.95", "F144": "Zn131 1.94, Zn133 1.94"}, "bader_charges_e": {"Zn131": 1.46, "Zn133": 1.41, "F144": -0.74}, "gap_eV": {"r²SCAN+rVV10": 1.79, "HSE06-D3(BJ)": 3.08}, "band_edges_from_the_vacuum_eV": {"r²SCAN+rVV10": {"highest_filled": -7.93, "lowest_empty": -6.14}, "HSE06-D3(BJ)": {"highest_filled": -8.88, "lowest_empty": -5.8}}, "dipole_e_Å": -0.04}, {"state": "the arriving gas", "is": "a molecule of SiC₄H₁₂O", "lengths_Å": {"Si145–O158": 1.65}, "bonded_neighbours_Å": {"Si145": "O158 1.65, C150 1.86, C146 1.87, C154 1.87", "O158": "C159 1.41, Si145 1.65"}, "bader_charges_e": {"Si145": 3.05, "O158": -1.42}, "homo_lumo_gap_eV": {"r²SCAN+rVV10": 6.26, "HSE06-D3(BJ)": 6.69}}, {"state": "the path's start", "is": "a minimum", "energy_eV": -1.04, "lengths_Å": {"O158–Zn131": 2.32, "Si145–F144": 3.6, "Si145–O158": 1.75, "F144–Zn131": 1.97, "F144–Zn133": 3.83}, "bonded_neighbours_Å": {"Zn131": "F139 1.95, F144 1.97, F122 2.09, F107 2.20, O117 2.04", "Zn133": "O125 1.90, O117 1.96, O158 2.22, F138 1.95", "F144": "Zn131 1.97, Zn112 2.12, Zn113 2.16", "Si145": "O158 1.75, C154 1.84, C150 1.85, C146 1.86", "O158": "C159 1.47, Si145 1.75, Zn133 2.22"}, "bader_charges_e": {"Zn131": 1.46, "Zn133": 1.36, "F144": -0.77, "Si145": 3.01, "O158": -1.36, "sum over the atoms from the gas": 0.12}, "gap_eV": {"r²SCAN+rVV10": 1.83, "HSE06-D3(BJ)": 3.12}, "dipole_e_Å": 0.98, "other_bonds_since_the_reactants": "Zn112–F144, Zn113–F144 and Zn133–O158 formed"}, {"state": "the saddle", "is": "a saddle", "energy_eV": -0.29, "lengths_Å": {"O158–Zn131": 2.08, "Si145–F144": 1.85, "Si145–O158": 2.06, "F144–Zn131": 2.07, "F144–Zn133": 3.09}, "angles_deg": {"Si145–O158–Zn131": 102, "F144–Zn131–O158": 68, "O158–Si145–F144": 72, "Zn131–F144–Si145": 110, "Zn133–F144–Si145": 81}, "imaginary_wavenumber_per_cm": 117, "bonded_neighbours_Å": {"Zn131": "F139 1.94, F144 2.07, F122 2.15, F107 2.25, O117 2.05, O158 2.08", "Zn133": "O125 1.90, O117 2.02, O158 2.05, F138 1.96", "F144": "Si145 1.85, Zn131 2.07", "Si145": "F144 1.85, C150 1.86, C154 1.88, C146 1.90, O158 2.06", "O158": "C159 1.45, Zn133 2.05, Zn131 2.08, Si145 2.06"}, "bader_charges_e": {"Zn131": 1.46, "Zn133": 1.36, "F144": -0.85, "Si145": 3.01, "O158": -1.27}, "gap_eV": {"r²SCAN+rVV10": 1.21, "HSE06-D3(BJ)": 2.18}, "dipole_e_Å": 0.4}, {"state": "the path's end", "is": "a minimum", "energy_eV": -1.15, "lengths_Å": {"O158–Zn131": 1.95, "Si145–F144": 1.66, "Si145–O158": 3.34, "F144–Zn131": 2.25, "F144–Zn133": 3.76}, "bonded_neighbours_Å": {"Zn131": "F139 1.94, F122 2.18, F144 2.25, O158 1.95, O117 2.05", "Zn133": "O125 1.91, O158 1.94, O117 2.09, F138 1.96", "F144": "Si145 1.66, Zn131 2.25", "Si145": "F144 1.66, C146 1.85, C154 1.85, C150 1.85", "O158": "C159 1.43, Zn133 1.94, Zn131 1.95"}, "bader_charges_e": {"Zn131": 1.45, "Zn133": 1.37, "F144": -0.88, "Si145": 3.04, "O158": -1.2}, "gap_eV": {"r²SCAN+rVV10": 1.52, "HSE06-D3(BJ)": 2.74}, "dipole_e_Å": 0.63, "other_bonds_since_the_reactants": "Zn133–O158 formed"}, {"state": "the surface after the step", "is": "a minimum", "lengths_Å": {"O158–Zn131": 1.93}, "bonded_neighbours_Å": {"Zn131": "O158 1.93, O117 2.03, F139 1.94, F122 2.11, F107 2.24", "Zn133": "O125 1.91, O158 1.93, O117 2.12, F138 1.97", "O158": "C159 1.43, Zn131 1.93, Zn133 1.93"}, "bader_charges_e": {"Zn131": 1.42, "Zn133": 1.38, "O158": -1.21}, "gap_eV": {"r²SCAN+rVV10": 1.6, "HSE06-D3(BJ)": 2.83}, "band_edges_from_the_vacuum_eV": {"r²SCAN+rVV10": {"highest_filled": -7.29, "lowest_empty": -5.69}, "HSE06-D3(BJ)": {"highest_filled": -8.18, "lowest_empty": -5.35}}, "dipole_e_Å": 0.29, "other_bonds_since_the_reactants": "Zn133–O158 formed"}, {"state": "the leaving gas", "is": "a molecule of SiC₃H₉F", "lengths_Å": {"Si145–F144": 1.61}, "bonded_neighbours_Å": {"F144": "Si145 1.61", "Si145": "F144 1.61, C150 1.86, C146 1.86, C154 1.86"}, "bader_charges_e": {"F144": -0.88, "Si145": 3.06}, "homo_lumo_gap_eV": {"r²SCAN+rVV10": 7.31, "HSE06-D3(BJ)": 7.63}}]}, "structures": {"about": "Positions in Å of the reacting groups and the atoms that hold them, with the vacuum along +z. The minima and saddles are r²SCAN+rVV10's. The slab is periodic in its plane, so two bonded atoms may be printed a cell apart.", "the path's start": "F107 -1.08 4.56 15.90; Zn112 -2.86 5.57 16.27; Zn113 -1.07 8.16 16.28; O117 0.67 7.17 16.30; F122 1.84 4.51 16.81; O125 3.65 7.17 17.10; Zn131 0.14 5.56 17.43; Zn133 1.98 7.99 17.50; F138 2.50 9.69 18.31; F139 -0.65 4.07 18.42; F144 -1.56 6.54 17.63; Si145 0.50 7.26 20.49; C146 1.80 7.83 21.68; H147 2.37 7.02 22.14; H148 2.50 8.52 21.20; H149 1.31 8.38 22.49; C150 -0.56 5.89 21.15; H151 -1.12 6.26 22.01; H152 -1.28 5.57 20.39; H153 0.00 5.01 21.47; C154 -0.48 8.68 19.87; H155 0.11 9.41 19.31; H156 -1.33 8.37 19.26; H157 -0.89 9.21 20.74; O158 1.36 6.60 19.11; C159 2.47 5.74 19.53; H160 2.76 5.11 18.70; H161 3.32 6.35 19.83; H162 2.15 5.10 20.36", "the saddle": "F107 -1.10 4.86 15.86; Zn112 -3.00 5.44 16.10; Zn113 -0.94 8.25 16.31; O117 0.68 7.17 16.30; F122 1.83 4.49 16.82; O125 3.73 7.13 17.07; Zn131 0.17 5.63 17.56; Zn133 2.06 7.86 17.60; F138 2.54 9.63 18.26; F139 -0.85 4.14 18.29; F144 -0.77 7.15 18.62; Si145 0.06 7.39 20.25; C146 1.57 8.01 21.23; H147 2.24 7.24 21.61; H148 2.17 8.72 20.64; H149 1.18 8.57 22.08; C150 -0.68 5.90 21.09; H151 -0.68 6.05 22.17; H152 -1.71 5.75 20.76; H153 -0.13 4.98 20.88; C154 -0.99 8.94 20.41; H155 -0.58 9.73 19.75; H156 -2.03 8.79 20.13; H157 -0.95 9.33 21.43; O158 1.41 6.49 18.99; C159 2.49 5.74 19.58; H160 2.81 4.97 18.89; H161 3.34 6.39 19.81; H162 2.14 5.26 20.50", "the path's end": "F107 -1.09 4.79 15.89; Zn112 -2.97 5.43 16.10; Zn113 -0.93 8.27 16.23; O117 0.62 7.13 16.35; F122 1.91 4.44 16.86; O125 3.71 7.16 17.04; Zn131 0.22 5.59 17.64; Zn133 2.05 7.85 17.69; F138 2.53 9.66 18.26; F139 -0.78 4.07 18.31; F144 -1.36 6.70 18.79; Si145 -1.53 6.89 20.43; C146 -0.74 8.52 20.81; H147 0.32 8.51 20.57; H148 -1.22 9.32 20.24; H149 -0.85 8.77 21.87; C150 -0.72 5.46 21.27; H151 -1.01 5.44 22.32; H152 -1.04 4.51 20.83; H153 0.37 5.50 21.22; C154 -3.35 6.85 20.75; H155 -3.87 7.71 20.33; H156 -3.80 5.94 20.34; H157 -3.53 6.83 21.83; O158 1.41 6.47 18.91; C159 2.40 5.74 19.64; H160 2.06 4.72 19.83; H161 3.36 5.70 19.11; H162 2.57 6.23 20.61"}, "notes_on_the_results": {"doubts": ["At the path's start F144 has already moved 2.8 Å, and bonded to a new metal atom. That move's saddle wasn't sought, and may be the higher one."]}, "run_times": ["search for a molecule's low forms with the learned potential OrbMol-v2, 2 runs (14 to 18 atoms): 22 to 34 s each on 8 vCPUs (AMD EPYC, Intel Xeon).", "search for the step's paths with the learned potential PET-MAD and D3(BJ) (162 atoms): 6,204 s on 16 vCPUs (AMD EPYC).", "r²SCAN+rVV10 relaxation, with the learned potential PET-MAD choosing the steps, 9 runs (144 to 162 atoms): 44 to 234 s each on 16 vCPUs (AMD EPYC, Intel Xeon).", "r²SCAN+rVV10 single point, with a search for lower electronic states, 12 runs (144 to 162 atoms): 86 to 282 s each on 16 vCPUs (AMD EPYC, AMD EPYC 9755, Intel Xeon, Intel Xeon 6975P-C).", "r²SCAN+rVV10 relaxation of a molecule in the DFT code, with the learned potential PET-MAD choosing the steps, 3 runs (14 to 18 atoms): 23 to 43 s each on 8 vCPUs (AMD EPYC, AMD EPYC 9755).", "r²SCAN+rVV10 single point of a molecule in the DFT code, with a search for lower electronic states, 5 runs (14 to 18 atoms): 28 to 59 s each on 8 vCPUs (AMD EPYC).", "r²SCAN+rVV10 search for saddles and their ends in the DFT code, with the learned potential PET-MAD choosing the steps (162 atoms): 2,927 s on 16 vCPUs (Intel Xeon).", "rev-vdW-DF2 single point of a molecule in the DFT code, with a search for lower electronic states, 4 runs (14 to 18 atoms): 32 to 44 s each on 8 vCPUs (AMD EPYC, AMD EPYC 9755, Intel Xeon).", "RPBE single point of a molecule in the DFT code, with a search for lower electronic states, 4 runs (14 to 18 atoms): 15 to 22 s each on 8 vCPUs (AMD EPYC, AMD EPYC 9755, Intel Xeon 6975P-C).", "HSE06-D3(BJ) single point of a molecule in the DFT code, with a search for lower electronic states, 3 runs (14 to 18 atoms): 38 to 69 s each on 8 vCPUs (AMD EPYC, AMD EPYC 9755, Intel Xeon).", "ωB97M-V single point of a molecule in the DFT code, with a search for lower electronic states, 2 runs (14 to 18 atoms): 116 to 166 s each on 8 vCPUs (AMD EPYC 9755, Intel Xeon).", "rev-vdW-DF2 single point, with a search for lower electronic states, 3 runs (144 to 148 atoms): 48 to 234 s each on 16 vCPUs (AMD EPYC, Intel Xeon).", "RPBE single point, with a search for lower electronic states, 3 runs (144 to 148 atoms): 33 to 145 s each on 16 vCPUs (AMD EPYC, Intel Xeon).", "HSE06-D3(BJ) single point, with a search for lower electronic states, 2 runs (144 to 148 atoms): 15 to 20 s each on one H100.", "ωB97M-V single point, with a search for lower electronic states (144 atoms): 29 s on one H100.", "rev-vdW-DF2 single points on 4 structures in the DFT code, with a search for lower electronic states (162 atoms): 272 s on 16 vCPUs (AMD EPYC).", "RPBE single points on 4 structures in the DFT code, with a search for lower electronic states (162 atoms): 402 s on 16 vCPUs (AMD EPYC).", "HSE06-D3(BJ) single points on 4 structures in the DFT code, with a search for lower electronic states (162 atoms): 96 s on one H100.", "ωB97M-V single points on 4 structures in the DFT code, with a search for lower electronic states (162 atoms): 184 s on one H100.", "r²SCAN+rVV10 force constants by finite differences in the DFT code, 5 runs (144 to 162 atoms): 568 to 2,296 s each on 16 vCPUs (AMD EPYC, AMD EPYC 9755, Intel Xeon).", "r²SCAN+rVV10 force constants by finite differences in the DFT code, 2 runs (14 to 18 atoms): 280 to 295 s each on 8 vCPUs (Intel Xeon, Intel Xeon 6975P-C).", "search for bound states with the learned potential PET-MAD and D3(BJ) (162 atoms): 303 s on 16 vCPUs (AMD EPYC).", "HSE06-D3(BJ) single point, with a search for lower electronic states (144 atoms): 15 s on one H200.", "ωB97M-V single point, with a search for lower electronic states (144 atoms): 29 s on one H200.", "search for low forms with the learned potential PET-MAD and D3(BJ) (148 atoms): 1,010 s on 16 vCPUs (AMD EPYC).", "ωB97M-V single point, with a search for lower electronic states (148 atoms): 2,742 s on 16 vCPUs (Intel Xeon).", "r²SCAN+rVV10 relaxation of a molecule in the DFT code, with the learned potential OrbMol-v2 choosing the steps, 2 runs (14 to 18 atoms): 19 to 24 s each on 16 vCPUs (AMD EPYC).", "HSE06-D3(BJ) single point of a molecule in the DFT code, with a search for lower electronic states (18 atoms): 10 s on one H200.", "ωB97M-V single point of a molecule in the DFT code, with a search for lower electronic states, 2 runs (14 to 18 atoms): 18 to 20 s each on one H200.", "a run of the DFT code that needed more memory (14 atoms): 55 s on 8 vCPUs (AMD EPYC)."]}